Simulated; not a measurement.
{"formula": "Sc3Hf4TiN8", "space_group": "R-3m", "property": "orbital make-up of the electronic states", "method": {"name": "r²SCAN, with Löwdin's projections of the states", "program": "our DFT code", "known_error": "In our tests on 61 crystals, our DFT code and VASP agreed within 0.05 eV on a centre and 1 point on a share nine times in ten, but another choice of orbitals often changes a share by 10 to 60% of itself, and typically moves a centre by 0.1 eV, or by 0.3 for an early metal's d and 0.7 for a metal's p."}, "notes": ["Our DFT code projects the states on free atoms' orbitals, made orthogonal by Löwdin's method, and our own script averages over energy, so counts and shares are approximate.", "A shell's centre is the mean energy of the middle 80% of its filled states, over all its element's atoms, and its marks are the means around their 10% and 90% points. Its count includes its share of the bonds, so a formally empty shell has one too.", "What a shell has below the lowest energy that is counted, as in the 2s bands of N, O and F, is left out, so its count can be short.", "Energies are from the Fermi level, and states are counted down to −12 eV. A shell may have gaps between its marks, so its centre is a mean and needn't be a level. Weight in a distant band can pull a mark far out, and the centre too.", "Densities of states are of both spins, and are converged to about 5%, except beside narrow peaks and in dips. Those at the Fermi level are averaged over about 0.1 eV, so beside a steep edge they take in its tail.", "The rest of the states lies in shells that aren't named, such as most elements' outer s, or in no orbital, as between the atoms. Most metals' empty p shells aren't projected on, so their neighbours' counts and shares take in part of that weight.", "The d shell of Sc is wide enough to take in part of the neighbours' states, so its weight in the filled states and at the Fermi level can be too high.", "These states are calculated without spin–orbit coupling, which would split Hf 5d."], "caution": "The crystal's structure or ground state is in some doubt; see the notes after the results.", "values": {"filled_shells": {"Sc 3d": {"electrons_per_atom": 1.6, "centre_eV": -4.22, "lower_mark_eV": -6.6, "upper_mark_eV": -0.6}, "Hf 5d": {"electrons_per_atom": 2.3, "centre_eV": -4.89, "lower_mark_eV": -7.1, "upper_mark_eV": -0.8}, "Ti 3d": {"electrons_per_atom": 2.5, "centre_eV": -3.22, "lower_mark_eV": -6.2, "upper_mark_eV": -0.2}, "N 2p": {"electrons_per_atom": 4.2, "centre_eV": -5.17, "lower_mark_eV": -6.8, "upper_mark_eV": -3.7}}, "states_at_the_fermi_level_per_eV_per_atom": 0.26, "mean_states_per_eV_per_atom_in_ranges_from_the_fermi_level": {"−1.5 to 0 eV": 0.17, "−0.3 to 0 eV": 0.26, "0 to 0.3 eV": 0.27, "0 to 1.5 eV": 0.36}, "shares_at_the_fermi_level_percent": {"Hf 5d": 31, "Ti 3d": 30, "Sc 3d": 21, "N 2p": 15, "the rest": 3}, "states_at_the_fermi_level_per_eV_per_atom_of_its_element": {"Sc 3d": 0.29, "Hf 5d": 0.32, "Ti 3d": 1.28, "N 2p": 0.08}}, "structure": {"cell": {"a": 6.344, "c": 15.495}, "sites": [["Sc", "9d", 0.5, 0, 0.5], ["Hf", "3a", 0, 0, 0], ["Hf", "9e", 0.5, 0, 0], ["Ti", "3b", 0, 0, 0.5], ["N", "6c", 0, 0, 0.2515], ["N", "18h", 0.1653, 0.8347, 0.5837]], "relaxed_in": "r²SCAN", "starting_structure": "a calculated one from the Alexandria database"}, "ground_state": {"method": "r²SCAN", "program": "our DFT code", "energy_above_hull_meV_per_atom": 19, "magnetic_order": "none", "kind_of_order_is_decided_in_this_method": false}, "notes_on_the_results": {"notes": ["Within 1.5 eV of the Fermi level the density of states, per eV and atom and averaged over about 0.1 eV, is highest (0.43) at +0.80 eV. Within 1.5 eV of the Fermi level it is lowest (0.093) at the lower end of that range.", "The remaining notes are on the crystal's structure and ground state.", "The magnetic order is undecided, since the lowest states are too close to rank with confidence."]}, "run_times": {"this_property": ["Our DFT code, r²SCAN single point with density of states (16 atoms, 7×7×7 k-mesh, 13×13×13 k-mesh for the density of states): 35 s on 16 vCPUs (AMD EPYC)."]}}